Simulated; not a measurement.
{"formula": "Ba3Pt7In2", "space_group": "R-3m", "property": "plasma frequency and Fermi velocity", "method": {"name": "r²SCAN", "program": "The DFT code and BoltzTraP2 26.3.1", "known_error": "In our tests on 28 metals, its plasma frequencies missed the measured ones by 13% in the median and were mostly too high, most of all in the magnets Fe and FeSn, at 1.7 and 2.6 times the measured."}, "notes": ["BoltzTraP2 interpolated the bands from 663 irreducible k-points. The sums over the Fermi surface are at 300 K, without spin–orbit coupling. The plasma frequency is Drude's, unscreened. All electrons are taken to have one mean free path λ, which isn't calculated. Correlations that make electrons heavier are left out."], "values": {"plasma_frequency_eV": 3.31, "rms_fermi_velocity_1e5_m_per_s": 4.42, "resistivity_times_mean_free_path_1e-16_ohm_m2": 21.0, "lowest_plasma_frequency_eV": 2.66, "highest_plasma_frequency_eV": 4.31, "resistivity_times_mean_free_path_along_best_axis_1e-16_ohm_m2": 13.4, "resistivity_times_mean_free_path_along_worst_axis_1e-16_ohm_m2": 29.4}, "structure": {"cell": {"a": 5.814, "c": 26.578}, "sites": [["Ba", "3a", 0, 0, 0], ["Ba", "6c", 0, 0, 0.141], ["Pt", "3b", 0, 0, 0.5], ["Pt", "18h", 0.1632, 0.8368, 0.4144], ["In", "6c", 0, 0, 0.3314]], "relaxed_in": "r²SCAN", "starting_structure": "a calculated one from the Alexandria database"}, "ground_state": {"method": "r²SCAN", "program": "dft", "energy_above_hull_meV_per_atom": 33, "magnetic_order": "none"}, "notes_on_the_results": {"notes": ["The plasma frequency is 2.66 eV in the ab plane and 4.31 along c, with a root mean square of 3.31. On their own k-mesh, these sums have 0.46 states per eV and atom at the Fermi level.", "The resistivity times λ is 29.4 × 10⁻¹⁶ Ω m² in the ab plane and 13.4 along c, with a harmonic mean of 21.0."]}, "run_times": {"this_property": ["r²SCAN single point with band energies (12 atoms, 196 k-points, bands at 40 k-points): 28 s on 4 vCPUs (Intel Xeon).", "r²SCAN single point with band energies, 6 runs (12 atoms, 196 k-points): from 9 s (bands at 98 k-points) to 59 s (bands at 663 k-points) on 16 vCPUs (Intel Xeon), summing to 3.4 min.", "BoltzTraP2, band interpolation and Boltzmann transport, 4 runs (12 atoms, 6 bands): from 3 s (40 irreducible k-points) to 7 s (663 irreducible k-points) on 4 vCPUs (AMD EPYC), summing to 17 s.", "Together these used 58 vCPU-minutes."]}}